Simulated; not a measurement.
{"reaction": "[ZnMe(OAc)]2 → 2 ZnMe(OAc)", "what": "Splitting the dimer of (acetato)(methyl)zinc, in the gas", "ligands": {"Me": "methyl", "OAc": "acetato"}, "about": "Each species is calculated as one uncharged molecule in vacuum, in its lowest form found, whatever its form in a real solid, liquid or vapour. Molecules are chosen to fill series, and some have never been made.", "series": ["Splitting the dimer of ZnMeZ, in the gas"], "method": {"program": "The DFT code, in Gaussian basis sets, with all electrons and scalar relativity (X2C).", "structures": "Shapes, conformers and spins were searched with the learned potential OrbMol-v2. The lowest few of each spin were then relaxed in PBE0-D3(BJ), which also gave the harmonic vibrations. That used x2c-TZVPPall on C and H, and the energies' basis on other atoms.", "energies": "Single points on those structures, each with a search for lower electronic states, in x2c-TZVPPall (quadruple zeta from K on) with added diffuse functions, and with no counterpoise correction. Open shells are unrestricted, and so is a singlet where that lowers it. Each species has the spin that is lowest in ωB97M-V, which is the main method. ωB97M(2) is a double hybrid.", "CCSD(T)": "On restricted Hartree–Fock orbitals, in x2c-TZVPPall, plus MP2's change on going to x2c-QZVPPall with added diffuse functions. Hf to Hg instead have cc-pwCVTZ-PP and cc-pwCVQZ-PP, with core potentials. The valence is correlated, with any shells just under it, and the rest is frozen. It isn't extrapolated to a complete basis.", "thermal_terms": "An ideal gas at 1 bar, of rigid rotors with PBE0-D3(BJ)'s unscaled harmonic vibrations. The entropy of modes under about 100 cm⁻¹ is damped by Grimme's formula. Only one conformer counts, so entropies and free energies of floppy molecules are rough. All the methods share these terms, and the spin–orbit shift.", "charges_and_bond_orders": "Intrinsic charges and spin populations come from the DFT code's own form of intrinsic atomic orbitals, and bond orders are Wiberg–Mayer indices in similar orbitals.", "spin_orbit_coupling": "Only degenerate radicals' first-order lowering is counted, from their PBE0 orbitals, or for a free atom from the DFT code's built-in PBE atom."}, "check_against_measurements": "This reaction counts as unchecked, as the check had too few cases like it. On 20 measured enthalpies of splitting dimers (halides of Li, Na, K, Al, Ga, In, Sn and Fe, and Al2Me6), ωB97M-V is off by a mean of 5 kJ/mol (3.1%), and passes the marks that were set beforehand.", "check_of_the_search": "Of 139 random reactions that were searched again, with 2.5 times the effort and other random starts, 0 of 263 species and 2 of 32 saddles came out over 4 kJ/mol lower. The largest fall in a barrier was 41 kJ/mol (13%). The reaction enthalpies moved by a mean of 0.1 kJ/mol (0.04%). That leaves out 1 whose repeat hadn't ended.", "products_less_reactants": {"enthalpy_at_298_K_kJ_per_mol": {"ωB97M-V": 86.7, "PBE0-D3(BJ)": 86.9, "r²SCAN-D4": 92.1, "ωB97M(2)": 85.7, "CCSD(T)": 90.7}, "agreement": "The 5 values agree on its sign. They span 6 kJ/mol, or 7% of ωB97M-V's.", "its_parts_kJ_per_mol": {"ωB97M-V electronic energy": 92.3, "spin–orbit shift": 0.0, "PBE0-D3(BJ) zero-point energy": -3.9, "heating to 298 K": -1.7}, "PBE0-D3(BJ)_entropy_at_298_K_J_per_mol_K": 167, "ωB97M-V_Gibbs_energy_at_1_bar_kJ_per_mol": {"298 K": 37, "500 K": 0, "700 K": -36}, "D3(BJ)_dispersion's_part_of_PBE0's_value_kJ_per_mol": 18.7}, "ceilings_on_the_rate": {"method": "A rough ceiling, as no path was searched: the equilibrium constant, times the rate at which the two products would rejoin if every collision of hard spheres 5 Å across did so, and at most kT/h. A barrier to rejoining, a change of spin or the need to line up makes the real rate lower, perhaps by powers of ten. It's the forward rate alone, in the high-pressure limit, so a small molecule at a reactor's pressure can be far slower, and a surface far faster. The rates aren't checked against measurements, and an error of 10 kJ/mol changes one 8-fold at 300 °C. The methods share their entropies, whose error can be tenfold too, and isn't in the spread.", "200 °C": {"log10_of_the_rate_per_s": {"ωB97M-V": 8.8, "PBE0-D3(BJ)": 8.8, "r²SCAN-D4": 8.2, "ωB97M(2)": 8.9, "CCSD(T)": 8.4}, "spread_across_methods_in_powers_of_ten": 0.7, "in_ωB97M-V": {"set_by": "the products' parting", "ΔH_kJ_per_mol": 84, "log10_of_the_prefactor_of_exp(−ΔH/RT)_per_s": 18.1}}, "300 °C": {"log10_of_the_rate_per_s": {"ωB97M-V": 10.5, "PBE0-D3(BJ)": 10.5, "r²SCAN-D4": 10.0, "ωB97M(2)": 10.6, "CCSD(T)": 10.2}, "spread_across_methods_in_powers_of_ten": 0.6, "in_ωB97M-V": {"set_by": "the products' parting", "ΔH_kJ_per_mol": 82, "log10_of_the_prefactor_of_exp(−ΔH/RT)_per_s": 18.0}}, "400 °C": {"log10_of_the_rate_per_s": {"ωB97M-V": 11.7, "PBE0-D3(BJ)": 11.7, "r²SCAN-D4": 11.3, "ωB97M(2)": 11.8, "CCSD(T)": 11.4}, "spread_across_methods_in_powers_of_ten": 0.5, "in_ωB97M-V": {"set_by": "the products' parting", "ΔH_kJ_per_mol": 81, "log10_of_the_prefactor_of_exp(−ΔH/RT)_per_s": 18.0}}}, "species": [{"species": "[ZnMe(OAc)]2", "name": "(acetato)(methyl)zinc dimer", "formula": "C6H12O4Zn2", "spin": "singlet", "starts_relaxed": {"by the learned potential": 72, "by DFT, until clearly higher": 3}, "in_PBE0-D3(BJ)": {"bonds_to_the_centre": [{"ligand": "Me", "count": 2, "distances_Å": {"Zn–C": 1.932}, "bond_order": 0.66, "relaxed_force_constant_N_per_m": 224, "ligand's_intrinsic_charge_e": -0.55}, {"ligand": "OAc", "count": 2, "binds": "bridging", "distances_Å": {"Zn–O": [1.951, 1.967]}, "sum_of_those_bonds'_orders": 0.37, "ligand's_intrinsic_charge_e": -0.78}], "angles_degrees": {"C–Zn–O": [130, 133], "O–Zn–O": [98]}, "distance_between_the_centres_Å": 3.103, "bond_order_between_the_centres": 0.0, "centre's_charge_e": {"intrinsic": 1.33, "Bader": 1.07}, "dipole_moment_D": 2.29, "highest_filled_level_eV": -7.52, "orbital_gap_eV": 6.95, "zero_point_energy_kJ_per_mol": 458.4, "entropy_at_298_K_J_per_mol_K": 606, "strongest_harmonic_infrared_bands_[cm⁻¹,km/mol]": [[673, 87], [1454, 115], [1464, 164], [1503, 561], [1680, 1016]], "atoms_Å": "Zn 0.000 0.000 0.000; C 0.439 -1.558 -1.055; H 1.285 -1.358 -1.714; H 0.691 -2.404 -0.414; H -0.412 -1.848 -1.676; O -0.917 0.230 1.707; C -0.480 0.783 2.750; C -1.460 1.027 3.860; O 0.714 1.119 2.946; H -1.524 0.117 4.461; H -2.450 1.231 3.457; H -1.122 1.837 4.501; Zn 2.336 0.801 1.879; C 3.661 -0.598 2.023; H 3.397 -1.315 2.801; H 3.750 -1.135 1.077; H 4.640 -0.177 2.260; O 2.189 2.359 0.713; C 1.247 2.666 -0.063; C 1.278 4.041 -0.663; O 0.302 1.905 -0.390; H 2.034 4.052 -1.451; H 1.577 4.770 0.088; H 0.315 4.299 -1.095"}}, {"species": "ZnMe(OAc)", "name": "(acetato)(methyl)zinc", "formula": "C3H6O2Zn", "spin": "singlet", "starts_relaxed": {"by the learned potential": 24, "by DFT, until clearly higher": 1}, "in_PBE0-D3(BJ)": {"bonds_to_the_centre": [{"ligand": "Me", "count": 1, "distances_Å": {"Zn–C": 1.92}, "bond_order": 0.68, "relaxed_force_constant_N_per_m": 234, "ligand's_intrinsic_charge_e": -0.52}, {"ligand": "OAc", "count": 1, "binds": "by 2 of its 2 possible donor atoms", "distances_Å": {"Zn–O": [2.033, 2.036]}, "sum_of_those_bonds'_orders": 0.34, "ligand's_intrinsic_charge_e": -0.77}], "angles_degrees": {"C–Zn–O": [147, 148], "O–Zn–O": [65]}, "centre's_charge_e": {"intrinsic": 1.3, "Bader": 1.05}, "dipole_moment_D": 0.74, "highest_filled_level_eV": -7.98, "orbital_gap_eV": 7.54, "zero_point_energy_kJ_per_mol": 227.3, "entropy_at_298_K_J_per_mol_K": 387, "strongest_harmonic_infrared_bands_[cm⁻¹,km/mol]": [[720, 98], [1450, 62], [1466, 43], [1523, 270], [1592, 294]], "atoms_Å": "Zn 0.000 0.000 0.000; C 1.301 1.076 0.914; H 2.000 1.518 0.201; H 1.872 0.464 1.614; H 0.819 1.879 1.473; O -0.383 -1.325 -1.497; C -1.593 -1.326 -1.131; C -2.607 -2.141 -1.863; O -1.935 -0.607 -0.147; H -2.141 -3.012 -2.317; H -3.027 -1.525 -2.661; H -3.417 -2.430 -1.197"}}], "notes_on_the_results": {"remarks": ["The dimer is bridged by 2 OAc."]}, "run_times": ["search over shapes, conformers and spins, with the learned potential OrbMol-v2, 2 runs (12 to 24 atoms): 65 to 543 s each on 4 vCPUs (AMD EPYC, Intel Xeon).", "PBE0-D3(BJ) relaxations and vibrations, in the DFT code (24 atoms): 645 s on 16 vCPUs (AMD EPYC).", "single points in four functionals, with PBE0's charges and bond orders, in the DFT code (24 atoms): 147 s on 16 vCPUs (AMD EPYC).", "PBE0-D3(BJ) relaxations and vibrations, in the DFT code (12 atoms): 230 s on 4 vCPUs (AMD EPYC).", "single points in four functionals, with PBE0's charges and bond orders, in the DFT code (12 atoms): 108 s on 4 vCPUs (AMD EPYC).", "CCSD(T) in a triple-zeta basis, and MP2 in a quadruple-zeta one, in the DFT code (24 atoms): 36 s on one H200.", "CCSD(T) in a triple-zeta basis, and MP2 in a quadruple-zeta one, in the DFT code (12 atoms): 123 s on 16 vCPUs (AMD EPYC)."]}